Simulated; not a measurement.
{"series": "Core levels after adsorption of BuPO3H2 on the metals, nitrides and oxides that meet in selective deposition", "what_changes": "the surface", "about": "These values are gathered from the members' own records, and the series may have further members that aren't given here. A pair of members is compared in the methods that have both. The methods disagree on it if two put it in opposite orders, each by more than any stated margin, and it's otherwise too close to tell if one is within that margin. Signs are counted likewise. A percentage is null where the mean size is within the margin. Agreement between methods doesn't show that they're right.", "quantities": [{"quantity": "P 2p3/2 binding energy from the Fermi level, in eV", "methods_and_checks": ["Plane-wave PAW DFT in VASP 6.6.1, as the difference of total energies with and without a core hole, corrected on a surface for the hole's periodic images. Each functional takes the same structure, which r²SCAN+rVV10 in our DFT code relaxed, mostly from a learned potential's proposal. Each element's binding energies are tied to one measured line, so the functionals' agreement on their size shows little, and it's their changes between members that test them. The runs have a frozen core, and on our test molecules r²SCAN's 2p shifts of Al, Si, P and S were on average 6 to 7% larger than all-electron PySCF's, by up to 0.6 eV, and some metals' were off by as large a share or more. A small shift whose initial- and final-state parts nearly cancel can be off by a larger one. A member with unlike atoms of an element gives the sort that its note names. Unless the quantity names an element, that atom can be of another element from one member to the next, as the one that binds comes first. Outside metals each face has its own zero, its vacuum level, so a change of binding energy between faces includes that of their potentials, and spectra wouldn't show it as it stands. Members can differ in their site and coverage, and their own records have the known errors."], "members": [{"member": "bare Cu(111)", "note": "2p3/2 of P in BuPO3H2, bonded to 3 O and C; its sort is unchecked against measurements", "r²SCAN": 133.9, "RPBE": 133.7, "PBEsol": 133.53}, {"member": "bare Ru(0001)", "note": "2p3/2 of P in BuPO3H2, bonded to 3 O and C; its sort is unchecked against measurements", "r²SCAN": 133.92, "RPBE": 133.69, "PBEsol": 133.53}, {"member": "Ru(0001), with a quarter layer of O in hcp hollows (2×2)", "note": "2p3/2 of P in BuPO3H2, bonded to 3 O and C; its sort is unchecked against measurements", "r²SCAN": 133.43, "RPBE": 133.28, "PBEsol": 133.12}, {"member": "bare Mo(110)", "note": "2p3/2 of P in BuPO3H2, bonded to 3 O and C; its sort is unchecked against measurements", "r²SCAN": 134.44, "RPBE": 134.21, "PBEsol": 134.09}], "agreement": {"margin": 0.1, "all methods": {"on_each_member's_sign": {"agree": 4, "disagree": 0}, "on_each_pair's_order": {"agree": 5, "disagree": 0, "too_close_to_tell": 1}}, "RPBE against r²SCAN": {"on_each_member's_sign": {"agree": 4, "disagree": 0}, "on_each_pair's_order": {"agree": 5, "disagree": 0, "too_close_to_tell": 1}, "mean_difference": -0.203, "mean_absolute_difference_as_percent_of_the_mean_size": 0.2, "mean_absolute_difference_in_changes_between_members_as_percent_of_their_mean_size": 8.9}, "PBEsol against r²SCAN": {"on_each_member's_sign": {"agree": 4, "disagree": 0}, "on_each_pair's_order": {"agree": 5, "disagree": 0, "too_close_to_tell": 1}, "mean_difference": -0.355, "mean_absolute_difference_as_percent_of_the_mean_size": 0.3, "mean_absolute_difference_in_changes_between_members_as_percent_of_their_mean_size": 8.5}}}, {"quantity": "shift from free BuPO3H2's P bonded to 3 O and C, in eV", "methods_and_checks": ["Plane-wave PAW DFT in VASP 6.6.1, as the difference of total energies with and without a core hole, corrected on a surface for the hole's periodic images. Each functional takes the same structure, which r²SCAN+rVV10 in our DFT code relaxed, mostly from a learned potential's proposal. Each element's binding energies are tied to one measured line, so the functionals' agreement on their size shows little, and it's their changes between members that test them. The runs have a frozen core, and on our test molecules r²SCAN's 2p shifts of Al, Si, P and S were on average 6 to 7% larger than all-electron PySCF's, by up to 0.6 eV, and some metals' were off by as large a share or more. A small shift whose initial- and final-state parts nearly cancel can be off by a larger one. A member with unlike atoms of an element gives the sort that its note names. Unless the quantity names an element, that atom can be of another element from one member to the next, as the one that binds comes first. Outside metals each face has its own zero, its vacuum level, so a change of binding energy between faces includes that of their potentials, and spectra wouldn't show it as it stands. Members can differ in their site and coverage, and their own records have the known errors."], "members": [{"member": "bare Cu(111)", "note": "2p3/2 of P in BuPO3H2, bonded to 3 O and C; counted from free BuPO3H2's P bonded to 3 O and C; its sort is unchecked against measurements", "r²SCAN": -0.5, "RPBE": -0.67, "PBEsol": -0.58}, {"member": "bare Ru(0001)", "note": "2p3/2 of P in BuPO3H2, bonded to 3 O and C; counted from free BuPO3H2's P bonded to 3 O and C; its sort is unchecked against measurements", "r²SCAN": -0.28, "RPBE": -0.42, "PBEsol": -0.32}, {"member": "Ru(0001), with a quarter layer of O in hcp hollows (2×2)", "note": "2p3/2 of P in BuPO3H2, bonded to 3 O and C; counted from free BuPO3H2's P bonded to 3 O and C; its sort is unchecked against measurements", "r²SCAN": -0.61, "RPBE": -0.68, "PBEsol": -0.6}, {"member": "bare Mo(110)", "note": "2p3/2 of P in BuPO3H2, bonded to 3 O and C; counted from free BuPO3H2's P bonded to 3 O and C; its sort is unchecked against measurements", "r²SCAN": -0.18, "RPBE": -0.33, "PBEsol": -0.2}, {"member": "hydroxylated α-Al₂O₃(0001), with 15.3 bridging OH per nm²", "note": "2p3/2 of P in BuPO3H2 (which has no bond to the surface), bonded to 3 O and C; counted from free BuPO3H2's P bonded to 3 O and C; its sort is unchecked against measurements", "r²SCAN": -1.7, "HSE06": -1.71, "PBEsol": -1.72}, {"member": "hydroxylated monoclinic HfO₂(-111), with 2.3 terminal OH and 2.3 bridging OH per nm²", "note": "2p3/2 of P in BuPO3H2, bonded to 3 O and C; counted from free BuPO3H2's P bonded to 3 O and C; its sort is unchecked against measurements", "r²SCAN": -0.72, "HSE06": -0.72, "PBEsol": -0.79}, {"member": "amorphous SiO₂ with 4.1 OH per nm²", "note": "2p3/2 of P in BuPO3H2 (which has no bond to the surface), bonded to 3 O and C; counted from free BuPO3H2's P bonded to 3 O and C; its sort is unchecked against measurements", "r²SCAN": 0.17, "HSE06": 0.16, "PBEsol": 0.11}, {"member": "α-cristobalite SiO₂(101) with 4.9 single silanols per nm²", "note": "2p3/2 of P in BuPO3H2 (which has no bond to the surface), bonded to 3 O and C; counted from free BuPO3H2's P bonded to 3 O and C; its sort is unchecked against measurements", "r²SCAN": -0.01, "HSE06": -0.01, "PBEsol": -0.07}, {"member": "amorphous SiO₂ with 4.1 Si–CH₃ per nm²", "note": "2p3/2 of P in BuPO3H2 (which has no bond to the surface), bonded to 3 O and C; counted from free BuPO3H2's P bonded to 3 O and C; its sort is unchecked against measurements", "r²SCAN": -1.28, "HSE06": -1.3, "PBEsol": -1.35}, {"member": "α-cristobalite SiO₂(101) with 2.4 OSiMe₃ and 2.4 OH per nm²", "note": "2p3/2 of P in BuPO3H2 (which has no bond to the surface), bonded to 3 O and C; counted from free BuPO3H2's P bonded to 3 O and C; its sort is unchecked against measurements", "r²SCAN": -1.01, "HSE06": -1.03, "PBEsol": -1.07}], "agreement": {"margin": 0.1, "all methods": {"on_each_member's_sign": {"agree": 9, "disagree": 0, "too_close_to_tell": 1}, "on_each_pair's_order": {"agree": 43, "disagree": 0, "too_close_to_tell": 2}}, "PBEsol against r²SCAN": {"on_each_member's_sign": {"agree": 9, "disagree": 0, "too_close_to_tell": 1}, "on_each_pair's_order": {"agree": 43, "disagree": 0, "too_close_to_tell": 2}, "mean_difference": -0.047, "mean_absolute_difference_as_percent_of_the_mean_size": 7.6, "mean_absolute_difference_in_changes_between_members_as_percent_of_their_mean_size": 4.7}, "HSE06 against r²SCAN": {"on_each_member's_sign": {"agree": 5, "disagree": 0, "too_close_to_tell": 1}, "on_each_pair's_order": {"agree": 15, "disagree": 0}, "mean_difference": -0.01, "mean_absolute_difference_as_percent_of_the_mean_size": 1.2, "mean_absolute_difference_in_changes_between_members_as_percent_of_their_mean_size": 1.2}, "RPBE against r²SCAN": {"on_each_member's_sign": {"agree": 4, "disagree": 0}, "on_each_pair's_order": {"agree": 4, "disagree": 0, "too_close_to_tell": 2}, "mean_difference": -0.133, "mean_absolute_difference_as_percent_of_the_mean_size": 33.8, "mean_absolute_difference_in_changes_between_members_as_percent_of_their_mean_size": 20.5}}}, {"quantity": "O 1s binding energy from the Fermi level, in eV", "methods_and_checks": ["Plane-wave PAW DFT in VASP 6.6.1, as the difference of total energies with and without a core hole, corrected on a surface for the hole's periodic images. Each functional takes the same structure, which r²SCAN+rVV10 in our DFT code relaxed, mostly from a learned potential's proposal. Each element's binding energies are tied to one measured line, so the functionals' agreement on their size shows little, and it's their changes between members that test them. The runs have a frozen core, and on our test molecules r²SCAN's 2p shifts of Al, Si, P and S were on average 6 to 7% larger than all-electron PySCF's, by up to 0.6 eV, and some metals' were off by as large a share or more. A small shift whose initial- and final-state parts nearly cancel can be off by a larger one. A member with unlike atoms of an element gives the sort that its note names. Unless the quantity names an element, that atom can be of another element from one member to the next, as the one that binds comes first. Outside metals each face has its own zero, its vacuum level, so a change of binding energy between faces includes that of their potentials, and spectra wouldn't show it as it stands. Members can differ in their site and coverage, and their own records have the known errors."], "members": [{"member": "bare Cu(111)", "note": "1s of O in BuPO3H2, bonded to P, and to Cu of the surface; its sort is unchecked against measurements", "r²SCAN": 531.35, "RPBE": 531.29, "PBEsol": 531.34}, {"member": "bare Ru(0001)", "note": "1s of O in BuPO3H2, bonded to P, and to Ru of the surface; its sort is unchecked against measurements", "r²SCAN": 531.42, "RPBE": 531.35, "PBEsol": 531.43}, {"member": "Ru(0001), with a quarter layer of O in hcp hollows (2×2)", "note": "1s of O in BuPO3H2, bonded to P, and to Ru of the surface; its sort is unchecked against measurements", "r²SCAN": 531.1, "RPBE": 531.07, "PBEsol": 531.17}, {"member": "bare Mo(110)", "note": "1s of O in BuPO3H2, bonded to P, and to 2 Mo of the surface; its sort is unchecked against measurements", "r²SCAN": 532.39, "RPBE": 532.31, "PBEsol": 532.45}], "agreement": {"margin": 0.1, "all methods": {"on_each_member's_sign": {"agree": 4, "disagree": 0}, "on_each_pair's_order": {"agree": 5, "disagree": 0, "too_close_to_tell": 1}}, "RPBE against r²SCAN": {"on_each_member's_sign": {"agree": 4, "disagree": 0}, "on_each_pair's_order": {"agree": 5, "disagree": 0, "too_close_to_tell": 1}, "mean_difference": -0.06, "mean_absolute_difference_as_percent_of_the_mean_size": 0.0, "mean_absolute_difference_in_changes_between_members_as_percent_of_their_mean_size": 4.1}, "PBEsol against r²SCAN": {"on_each_member's_sign": {"agree": 4, "disagree": 0}, "on_each_pair's_order": {"agree": 5, "disagree": 0, "too_close_to_tell": 1}, "mean_difference": 0.0325, "mean_absolute_difference_as_percent_of_the_mean_size": 0.0, "mean_absolute_difference_in_changes_between_members_as_percent_of_their_mean_size": 7.4}}}, {"quantity": "shift from free BuPO3H2's O bonded to P, in eV", "methods_and_checks": ["Plane-wave PAW DFT in VASP 6.6.1, as the difference of total energies with and without a core hole, corrected on a surface for the hole's periodic images. Each functional takes the same structure, which r²SCAN+rVV10 in our DFT code relaxed, mostly from a learned potential's proposal. Each element's binding energies are tied to one measured line, so the functionals' agreement on their size shows little, and it's their changes between members that test them. The runs have a frozen core, and on our test molecules r²SCAN's 2p shifts of Al, Si, P and S were on average 6 to 7% larger than all-electron PySCF's, by up to 0.6 eV, and some metals' were off by as large a share or more. A small shift whose initial- and final-state parts nearly cancel can be off by a larger one. A member with unlike atoms of an element gives the sort that its note names. Unless the quantity names an element, that atom can be of another element from one member to the next, as the one that binds comes first. Outside metals each face has its own zero, its vacuum level, so a change of binding energy between faces includes that of their potentials, and spectra wouldn't show it as it stands. Members can differ in their site and coverage, and their own records have the known errors."], "members": [{"member": "bare Cu(111)", "note": "1s of O in BuPO3H2, bonded to P, and to Cu of the surface; counted from free BuPO3H2's O bonded to P; its sort is unchecked against measurements", "r²SCAN": -0.52, "RPBE": -0.71, "PBEsol": -0.56}, {"member": "bare Ru(0001)", "note": "1s of O in BuPO3H2, bonded to P, and to Ru of the surface; counted from free BuPO3H2's O bonded to P; its sort is unchecked against measurements", "r²SCAN": -0.25, "RPBE": -0.39, "PBEsol": -0.22}, {"member": "Ru(0001), with a quarter layer of O in hcp hollows (2×2)", "note": "1s of O in BuPO3H2, bonded to P, and to Ru of the surface; counted from free BuPO3H2's O bonded to P; its sort is unchecked against measurements", "r²SCAN": -0.41, "RPBE": -0.51, "PBEsol": -0.35}, {"member": "bare Mo(110)", "note": "1s of O in BuPO3H2, bonded to P, and to 2 Mo of the surface; counted from free BuPO3H2's O bonded to P; its sort is unchecked against measurements", "r²SCAN": 0.31, "RPBE": 0.15, "PBEsol": 0.37}, {"member": "hydroxylated α-Al₂O₃(0001), with 15.3 bridging OH per nm²", "note": "1s of O in BuPO3H2 (which has no bond to the surface), bonded to P; counted from free BuPO3H2's O bonded to P; its sort is unchecked against measurements", "r²SCAN": -1.5, "HSE06": -1.53, "PBEsol": -1.52}, {"member": "hydroxylated monoclinic HfO₂(-111), with 2.3 terminal OH and 2.3 bridging OH per nm²", "note": "1s of O in BuPO3H2, bonded to P, and to Hf of the surface; counted from free BuPO3H2's O bonded to P; its sort is unchecked against measurements", "r²SCAN": -0.29, "HSE06": -0.3, "PBEsol": -0.36}, {"member": "amorphous SiO₂ with 4.1 OH per nm²", "note": "1s of O in BuPO3H2 (which has no bond to the surface), bonded to P; counted from free BuPO3H2's O bonded to P; its sort is unchecked against measurements", "r²SCAN": 0.45, "HSE06": 0.43, "PBEsol": 0.4}, {"member": "α-cristobalite SiO₂(101) with 4.9 single silanols per nm²", "note": "1s of O in BuPO3H2 (which has no bond to the surface), bonded to P; counted from free BuPO3H2's O bonded to P; its sort is unchecked against measurements", "r²SCAN": 0.2, "HSE06": 0.18, "PBEsol": 0.15}, {"member": "amorphous SiO₂ with 4.1 Si–CH₃ per nm²", "note": "1s of O in BuPO3H2 (which has no bond to the surface), bonded to P; counted from free BuPO3H2's O bonded to P; its sort is unchecked against measurements", "r²SCAN": -1.31, "HSE06": -1.34, "PBEsol": -1.38}, {"member": "α-cristobalite SiO₂(101) with 2.4 OSiMe₃ and 2.4 OH per nm²", "note": "1s of O in BuPO3H2 (which has no bond to the surface), bonded to P; counted from free BuPO3H2's O bonded to P; its sort is unchecked against measurements", "r²SCAN": -0.88, "HSE06": -0.92, "PBEsol": -0.94}], "agreement": {"margin": 0.1, "all methods": {"on_each_member's_sign": {"agree": 10, "disagree": 0}, "on_each_pair's_order": {"agree": 42, "disagree": 0, "too_close_to_tell": 3}}, "PBEsol against r²SCAN": {"on_each_member's_sign": {"agree": 10, "disagree": 0}, "on_each_pair's_order": {"agree": 42, "disagree": 0, "too_close_to_tell": 3}, "mean_difference": -0.021, "mean_absolute_difference_as_percent_of_the_mean_size": 8.3, "mean_absolute_difference_in_changes_between_members_as_percent_of_their_mean_size": 7.5}, "HSE06 against r²SCAN": {"on_each_member's_sign": {"agree": 6, "disagree": 0}, "on_each_pair's_order": {"agree": 15, "disagree": 0}, "mean_difference": -0.025, "mean_absolute_difference_as_percent_of_the_mean_size": 3.2, "mean_absolute_difference_in_changes_between_members_as_percent_of_their_mean_size": 1.3}, "RPBE against r²SCAN": {"on_each_member's_sign": {"agree": 4, "disagree": 0}, "on_each_pair's_order": {"agree": 6, "disagree": 0}, "mean_difference": -0.147, "mean_absolute_difference_as_percent_of_the_mean_size": 39.6, "mean_absolute_difference_in_changes_between_members_as_percent_of_their_mean_size": 10.9}}}, {"quantity": "C 1s binding energy from the Fermi level, in eV", "methods_and_checks": ["Plane-wave PAW DFT in VASP 6.6.1, as the difference of total energies with and without a core hole, corrected on a surface for the hole's periodic images. Each functional takes the same structure, which r²SCAN+rVV10 in our DFT code relaxed, mostly from a learned potential's proposal. Each element's binding energies are tied to one measured line, so the functionals' agreement on their size shows little, and it's their changes between members that test them. The runs have a frozen core, and on our test molecules r²SCAN's 2p shifts of Al, Si, P and S were on average 6 to 7% larger than all-electron PySCF's, by up to 0.6 eV, and some metals' were off by as large a share or more. A small shift whose initial- and final-state parts nearly cancel can be off by a larger one. A member with unlike atoms of an element gives the sort that its note names. Unless the quantity names an element, that atom can be of another element from one member to the next, as the one that binds comes first. Outside metals each face has its own zero, its vacuum level, so a change of binding energy between faces includes that of their potentials, and spectra wouldn't show it as it stands. Members can differ in their site and coverage, and their own records have the known errors."], "members": [{"member": "bare Cu(111)", "note": "1s of C in BuPO3H2, bonded to 2 H, C and P; its sort is unchecked against measurements", "r²SCAN": 285.12, "RPBE": 285.15, "PBEsol": 285.05}, {"member": "bare Ru(0001)", "note": "1s of C in BuPO3H2, bonded to 2 H, C and P; its sort is unchecked against measurements", "r²SCAN": 285.02, "RPBE": 285.01, "PBEsol": 284.93}, {"member": "Ru(0001), with a quarter layer of O in hcp hollows (2×2)", "note": "1s of C in BuPO3H2, bonded to 2 H, C and P; its sort is unchecked against measurements", "r²SCAN": 285.09, "RPBE": 285.18, "PBEsol": 285.08}, {"member": "bare Mo(110)", "note": "1s of C in BuPO3H2, bonded to 2 H, C and P; its own record has a doubt; its sort is unchecked against measurements", "r²SCAN": 286.1, "RPBE": 286.12, "PBEsol": 286.06}], "agreement": {"margin": 0.1, "all methods": {"on_each_member's_sign": {"agree": 4, "disagree": 0}, "on_each_pair's_order": {"agree": 3, "disagree": 0, "too_close_to_tell": 3}}, "RPBE against r²SCAN": {"on_each_member's_sign": {"agree": 4, "disagree": 0}, "on_each_pair's_order": {"agree": 3, "disagree": 0, "too_close_to_tell": 3}, "mean_difference": 0.0325, "mean_absolute_difference_as_percent_of_the_mean_size": 0.0, "mean_absolute_difference_in_changes_between_members_as_percent_of_their_mean_size": 9.5}, "PBEsol against r²SCAN": {"on_each_member's_sign": {"agree": 4, "disagree": 0}, "on_each_pair's_order": {"agree": 3, "disagree": 0, "too_close_to_tell": 3}, "mean_difference": -0.0525, "mean_absolute_difference_as_percent_of_the_mean_size": 0.0, "mean_absolute_difference_in_changes_between_members_as_percent_of_their_mean_size": 8.3}}}, {"quantity": "shift from free BuPO3H2's C bonded to 2 H, C and P, in eV", "methods_and_checks": ["Plane-wave PAW DFT in VASP 6.6.1, as the difference of total energies with and without a core hole, corrected on a surface for the hole's periodic images. Each functional takes the same structure, which r²SCAN+rVV10 in our DFT code relaxed, mostly from a learned potential's proposal. Each element's binding energies are tied to one measured line, so the functionals' agreement on their size shows little, and it's their changes between members that test them. The runs have a frozen core, and on our test molecules r²SCAN's 2p shifts of Al, Si, P and S were on average 6 to 7% larger than all-electron PySCF's, by up to 0.6 eV, and some metals' were off by as large a share or more. A small shift whose initial- and final-state parts nearly cancel can be off by a larger one. A member with unlike atoms of an element gives the sort that its note names. Unless the quantity names an element, that atom can be of another element from one member to the next, as the one that binds comes first. Outside metals each face has its own zero, its vacuum level, so a change of binding energy between faces includes that of their potentials, and spectra wouldn't show it as it stands. Members can differ in their site and coverage, and their own records have the known errors."], "members": [{"member": "bare Cu(111)", "note": "1s of C in BuPO3H2, bonded to 2 H, C and P; counted from free BuPO3H2's C bonded to 2 H, C and P; its sort is unchecked against measurements", "r²SCAN": -0.88, "RPBE": -1.03, "PBEsol": -0.94}, {"member": "bare Ru(0001)", "note": "1s of C in BuPO3H2, bonded to 2 H, C and P; counted from free BuPO3H2's C bonded to 2 H, C and P; its sort is unchecked against measurements", "r²SCAN": -0.78, "RPBE": -0.91, "PBEsol": -0.81}, {"member": "Ru(0001), with a quarter layer of O in hcp hollows (2×2)", "note": "1s of C in BuPO3H2, bonded to 2 H, C and P; counted from free BuPO3H2's C bonded to 2 H, C and P; its sort is unchecked against measurements", "r²SCAN": -0.55, "RPBE": -0.58, "PBEsol": -0.53}, {"member": "bare Mo(110)", "note": "1s of C in BuPO3H2, bonded to 2 H, C and P; counted from free BuPO3H2's C bonded to 2 H, C and P; its own record has a doubt; its sort is unchecked against measurements", "r²SCAN": -0.12, "RPBE": -0.22, "PBEsol": -0.12}, {"member": "hydroxylated α-Al₂O₃(0001), with 15.3 bridging OH per nm²", "note": "1s of C in BuPO3H2 (which has no bond to the surface), bonded to 2 H, C and P; counted from free BuPO3H2's C bonded to 2 H, C and P; its sort is unchecked against measurements", "r²SCAN": -1.3, "HSE06": -1.3, "PBEsol": -1.33}, {"member": "hydroxylated monoclinic HfO₂(-111), with 2.3 terminal OH and 2.3 bridging OH per nm²", "note": "1s of C in BuPO3H2, bonded to 2 H, C and P; counted from free BuPO3H2's C bonded to 2 H, C and P; its sort is unchecked against measurements", "r²SCAN": -0.65, "HSE06": -0.63, "PBEsol": -0.7}, {"member": "amorphous SiO₂ with 4.1 OH per nm²", "note": "1s of C in BuPO3H2 (which has no bond to the surface), bonded to 2 H, C and P; counted from free BuPO3H2's C bonded to 2 H, C and P; its sort is unchecked against measurements", "r²SCAN": -0.41, "HSE06": -0.42, "PBEsol": -0.46}, {"member": "α-cristobalite SiO₂(101) with 4.9 single silanols per nm²", "note": "1s of C in BuPO3H2 (which has no bond to the surface), bonded to 2 H, C and P; counted from free BuPO3H2's C bonded to 2 H, C and P; its sort is unchecked against measurements", "r²SCAN": -0.1, "HSE06": -0.09, "PBEsol": -0.13}, {"member": "amorphous SiO₂ with 4.1 Si–CH₃ per nm²", "note": "1s of C in BuPO3H2 (which has no bond to the surface), bonded to 2 H, C and P; counted from free BuPO3H2's C bonded to 2 H, C and P; its sort is unchecked against measurements", "r²SCAN": -1.08, "HSE06": -1.08, "PBEsol": -1.14}, {"member": "α-cristobalite SiO₂(101) with 2.4 OSiMe₃ and 2.4 OH per nm²", "note": "1s of C in BuPO3H2 (which has no bond to the surface), bonded to 2 H, C and P; counted from free BuPO3H2's C bonded to 2 H, C and P; its sort is unchecked against measurements", "r²SCAN": -0.89, "HSE06": -0.89, "PBEsol": -0.94}], "agreement": {"margin": 0.1, "all methods": {"on_each_member's_sign": {"agree": 9, "disagree": 0, "too_close_to_tell": 1}, "on_each_pair's_order": {"agree": 40, "disagree": 0, "too_close_to_tell": 5}}, "PBEsol against r²SCAN": {"on_each_member's_sign": {"agree": 9, "disagree": 0, "too_close_to_tell": 1}, "on_each_pair's_order": {"agree": 40, "disagree": 0, "too_close_to_tell": 5}, "mean_difference": -0.034, "mean_absolute_difference_as_percent_of_the_mean_size": 5.6, "mean_absolute_difference_in_changes_between_members_as_percent_of_their_mean_size": 6.3}, "HSE06 against r²SCAN": {"on_each_member's_sign": {"agree": 5, "disagree": 0, "too_close_to_tell": 1}, "on_each_pair's_order": {"agree": 15, "disagree": 0}, "mean_difference": 0.00333, "mean_absolute_difference_as_percent_of_the_mean_size": 0.9, "mean_absolute_difference_in_changes_between_members_as_percent_of_their_mean_size": 2.2}, "RPBE against r²SCAN": {"on_each_member's_sign": {"agree": 4, "disagree": 0}, "on_each_pair's_order": {"agree": 5, "disagree": 0, "too_close_to_tell": 1}, "mean_difference": -0.102, "mean_absolute_difference_as_percent_of_the_mean_size": 17.6, "mean_absolute_difference_in_changes_between_members_as_percent_of_their_mean_size": 15.5}}}, {"quantity": "shift from free BuPO3H2's O bonded to H and P, in eV", "methods_and_checks": ["Plane-wave PAW DFT in VASP 6.6.1, as the difference of total energies with and without a core hole, corrected on a surface for the hole's periodic images. Each functional takes the same structure, which r²SCAN+rVV10 in our DFT code relaxed, mostly from a learned potential's proposal. Each element's binding energies are tied to one measured line, so the functionals' agreement on their size shows little, and it's their changes between members that test them. The runs have a frozen core, and on our test molecules r²SCAN's 2p shifts of Al, Si, P and S were on average 6 to 7% larger than all-electron PySCF's, by up to 0.6 eV, and some metals' were off by as large a share or more. A small shift whose initial- and final-state parts nearly cancel can be off by a larger one. A member with unlike atoms of an element gives the sort that its note names. Unless the quantity names an element, that atom can be of another element from one member to the next, as the one that binds comes first. Outside metals each face has its own zero, its vacuum level, so a change of binding energy between faces includes that of their potentials, and spectra wouldn't show it as it stands. Members can differ in their site and coverage, and their own records have the known errors."], "members": [{"member": "bare Cu(111)", "note": "1s of O in BuPO3H2, bonded to H and P; counted from free BuPO3H2's O bonded to H and P; its sort is unchecked against measurements", "r²SCAN": -1.59, "RPBE": -1.73, "PBEsol": -1.61}, {"member": "bare Ru(0001)", "note": "1s of O in BuPO3H2, bonded to H and P; counted from free BuPO3H2's O bonded to H and P; its sort is unchecked against measurements", "r²SCAN": -1.45, "RPBE": -1.56, "PBEsol": -1.42}, {"member": "Ru(0001), with a quarter layer of O in hcp hollows (2×2)", "note": "1s of O in BuPO3H2, bonded to H and P; counted from free BuPO3H2's O bonded to H and P; its sort is unchecked against measurements", "r²SCAN": -1.53, "RPBE": -1.57, "PBEsol": -1.48}, {"member": "bare Mo(110)", "note": "1s of O in BuPO3H2, bonded to H and P; counted from free BuPO3H2's O bonded to H and P; its sort is unchecked against measurements", "r²SCAN": -1.58, "RPBE": -1.69, "PBEsol": -1.52}, {"member": "hydroxylated α-Al₂O₃(0001), with 15.3 bridging OH per nm²", "note": "1s of O in BuPO3H2 (which has no bond to the surface), bonded to H and P; counted from free BuPO3H2's O bonded to H and P; its sort is unchecked against measurements", "r²SCAN": -2.72, "HSE06": -2.73, "PBEsol": -2.74}, {"member": "hydroxylated monoclinic HfO₂(-111), with 2.3 terminal OH and 2.3 bridging OH per nm²", "note": "1s of O in BuPO3H2, bonded to H and P; the mean of 1 at -2.09 and 1 at -1.63 in r²SCAN; counted from free BuPO3H2's O bonded to H and P; its sort is unchecked against measurements", "r²SCAN": -1.86, "HSE06": -1.85, "PBEsol": -1.88}, {"member": "amorphous SiO₂ with 4.1 OH per nm²", "note": "1s of O in BuPO3H2 (which has no bond to the surface), bonded to H and P; the mean of 1 at -0.66 and 1 at 0.05 in r²SCAN; counted from free BuPO3H2's O bonded to H and P; its sort is unchecked against measurements", "r²SCAN": -0.31, "HSE06": -0.3, "PBEsol": -0.35}, {"member": "α-cristobalite SiO₂(101) with 4.9 single silanols per nm²", "note": "1s of O in BuPO3H2 (which has no bond to the surface), bonded to H and P; counted from free BuPO3H2's O bonded to H and P; its sort is unchecked against measurements", "r²SCAN": -0.81, "HSE06": -0.79, "PBEsol": -0.85}, {"member": "amorphous SiO₂ with 4.1 Si–CH₃ per nm²", "note": "1s of O in BuPO3H2 (which has no bond to the surface), bonded to H and P; counted from free BuPO3H2's O bonded to H and P; its sort is unchecked against measurements", "r²SCAN": -1.65, "HSE06": -1.64, "PBEsol": -1.7}, {"member": "α-cristobalite SiO₂(101) with 2.4 OSiMe₃ and 2.4 OH per nm²", "note": "1s of O in BuPO3H2 (which has no bond to the surface), bonded to H and P; counted from free BuPO3H2's O bonded to H and P; its sort is unchecked against measurements", "r²SCAN": -1.69, "HSE06": -1.68, "PBEsol": -1.73}], "agreement": {"margin": 0.1, "all methods": {"on_each_member's_sign": {"agree": 10, "disagree": 0}, "on_each_pair's_order": {"agree": 36, "disagree": 0, "too_close_to_tell": 9}}, "PBEsol against r²SCAN": {"on_each_member's_sign": {"agree": 10, "disagree": 0}, "on_each_pair's_order": {"agree": 36, "disagree": 0, "too_close_to_tell": 9}, "mean_difference": -0.009, "mean_absolute_difference_as_percent_of_the_mean_size": 2.4, "mean_absolute_difference_in_changes_between_members_as_percent_of_their_mean_size": 6.6}, "HSE06 against r²SCAN": {"on_each_member's_sign": {"agree": 6, "disagree": 0}, "on_each_pair's_order": {"agree": 14, "disagree": 0, "too_close_to_tell": 1}, "mean_difference": 0.00833, "mean_absolute_difference_as_percent_of_the_mean_size": 0.8, "mean_absolute_difference_in_changes_between_members_as_percent_of_their_mean_size": 1.0}, "RPBE against r²SCAN": {"on_each_member's_sign": {"agree": 4, "disagree": 0}, "on_each_pair's_order": {"agree": 2, "disagree": 0, "too_close_to_tell": 4}, "mean_difference": -0.1, "mean_absolute_difference_as_percent_of_the_mean_size": 6.5, "mean_absolute_difference_in_changes_between_members_as_percent_of_their_mean_size": null}}}, {"quantity": "shift from free BuPO3H2's C bonded to 2 H and 2 C, in eV", "methods_and_checks": ["Plane-wave PAW DFT in VASP 6.6.1, as the difference of total energies with and without a core hole, corrected on a surface for the hole's periodic images. Each functional takes the same structure, which r²SCAN+rVV10 in our DFT code relaxed, mostly from a learned potential's proposal. Each element's binding energies are tied to one measured line, so the functionals' agreement on their size shows little, and it's their changes between members that test them. The runs have a frozen core, and on our test molecules r²SCAN's 2p shifts of Al, Si, P and S were on average 6 to 7% larger than all-electron PySCF's, by up to 0.6 eV, and some metals' were off by as large a share or more. A small shift whose initial- and final-state parts nearly cancel can be off by a larger one. A member with unlike atoms of an element gives the sort that its note names. Unless the quantity names an element, that atom can be of another element from one member to the next, as the one that binds comes first. Outside metals each face has its own zero, its vacuum level, so a change of binding energy between faces includes that of their potentials, and spectra wouldn't show it as it stands. Members can differ in their site and coverage, and their own records have the known errors."], "members": [{"member": "bare Cu(111)", "note": "1s of C in BuPO3H2, bonded to 2 H and 2 C; counted from free BuPO3H2's C bonded to 2 H and 2 C (the mean of 2 such atoms, at 290.74 eV in r²SCAN, which lie from 290.71 to 290.77); its sort is unchecked against measurements", "r²SCAN": -1.2, "RPBE": -1.33, "PBEsol": -1.26}, {"member": "bare Ru(0001)", "note": "1s of C in BuPO3H2, bonded to 2 H and 2 C; counted from free BuPO3H2's C bonded to 2 H and 2 C (the mean of 2 such atoms, at 290.74 eV in r²SCAN, which lie from 290.71 to 290.77); its sort is unchecked against measurements", "r²SCAN": -1.19, "RPBE": -1.32, "PBEsol": -1.23}, {"member": "Ru(0001), with a quarter layer of O in hcp hollows (2×2)", "note": "1s of C in BuPO3H2, bonded to 2 H and 2 C; counted from free BuPO3H2's C bonded to 2 H and 2 C (the mean of 2 such atoms, at 290.74 eV in r²SCAN, which lie from 290.71 to 290.77); its sort is unchecked against measurements", "r²SCAN": -1.15, "RPBE": -1.19, "PBEsol": -1.15}, {"member": "bare Mo(110)", "note": "1s of C in BuPO3H2, bonded to 2 H and 2 C; the mean of 1 at -1.13 and 1 at -0.31 in r²SCAN; counted from free BuPO3H2's C bonded to 2 H and 2 C (the one at 290.71 eV in r²SCAN, 1.52 and 1.52 Å from its heavy neighbours) and free BuPO3H2's C bonded to 2 H and 2 C (the one at 290.77 eV in r²SCAN, 1.52 and 1.53 Å from its heavy neighbours); its sort is unchecked against measurements", "r²SCAN": -0.72, "RPBE": -0.81, "PBEsol": -0.73}, {"member": "hydroxylated α-Al₂O₃(0001), with 15.3 bridging OH per nm²", "note": "1s of C in BuPO3H2 (which has no bond to the surface), bonded to 2 H and 2 C; counted from free BuPO3H2's C bonded to 2 H and 2 C (the mean of 2 such atoms, at 290.74 eV in r²SCAN, which lie from 290.71 to 290.77); its sort is unchecked against measurements", "r²SCAN": -0.96, "HSE06": -0.96, "PBEsol": -0.99}, {"member": "hydroxylated monoclinic HfO₂(-111), with 2.3 terminal OH and 2.3 bridging OH per nm²", "note": "1s of C in BuPO3H2, bonded to 2 H and 2 C; the mean of 1 at -1.08 and 1 at -0.63 in r²SCAN; counted from free BuPO3H2's C bonded to 2 H and 2 C (the one at 290.71 eV in r²SCAN, 1.52 and 1.52 Å from its heavy neighbours) and free BuPO3H2's C bonded to 2 H and 2 C (the one at 290.77 eV in r²SCAN, 1.52 and 1.53 Å from its heavy neighbours); its sort is unchecked against measurements", "r²SCAN": -0.86, "HSE06": -0.85, "PBEsol": -0.91}, {"member": "amorphous SiO₂ with 4.1 OH per nm²", "note": "1s of C in BuPO3H2 (which has no bond to the surface), bonded to 2 H and 2 C; counted from free BuPO3H2's C bonded to 2 H and 2 C (the mean of 2 such atoms, at 290.74 eV in r²SCAN, which lie from 290.71 to 290.77); its sort is unchecked against measurements", "r²SCAN": -0.74, "HSE06": -0.77, "PBEsol": -0.81}, {"member": "α-cristobalite SiO₂(101) with 4.9 single silanols per nm²", "note": "1s of C in BuPO3H2 (which has no bond to the surface), bonded to 2 H and 2 C; the mean of 1 at -0.37 and 1 at -0.10 in r²SCAN; counted from free BuPO3H2's C bonded to 2 H and 2 C (the one at 290.71 eV in r²SCAN, 1.52 and 1.52 Å from its heavy neighbours) and free BuPO3H2's C bonded to 2 H and 2 C (the one at 290.77 eV in r²SCAN, 1.52 and 1.53 Å from its heavy neighbours); its sort is unchecked against measurements", "r²SCAN": -0.23, "HSE06": -0.23, "PBEsol": -0.27}, {"member": "amorphous SiO₂ with 4.1 Si–CH₃ per nm²", "note": "1s of C in BuPO3H2 (which has no bond to the surface), bonded to 2 H and 2 C; counted from free BuPO3H2's C bonded to 2 H and 2 C (the mean of 2 such atoms, at 290.74 eV in r²SCAN, which lie from 290.71 to 290.77); its sort is unchecked against measurements", "r²SCAN": -0.93, "HSE06": -0.93, "PBEsol": -0.98}, {"member": "α-cristobalite SiO₂(101) with 2.4 OSiMe₃ and 2.4 OH per nm²", "note": "1s of C in BuPO3H2 (which has no bond to the surface), bonded to 2 H and 2 C; counted from free BuPO3H2's C bonded to 2 H and 2 C (the mean of 2 such atoms, at 290.74 eV in r²SCAN, which lie from 290.71 to 290.77); its sort is unchecked against measurements", "r²SCAN": -0.64, "HSE06": -0.64, "PBEsol": -0.68}], "agreement": {"margin": 0.1, "all methods": {"on_each_member's_sign": {"agree": 10, "disagree": 0}, "on_each_pair's_order": {"agree": 35, "disagree": 0, "too_close_to_tell": 10}}, "PBEsol against r²SCAN": {"on_each_member's_sign": {"agree": 10, "disagree": 0}, "on_each_pair's_order": {"agree": 35, "disagree": 0, "too_close_to_tell": 10}, "mean_difference": -0.039, "mean_absolute_difference_as_percent_of_the_mean_size": 4.5, "mean_absolute_difference_in_changes_between_members_as_percent_of_their_mean_size": 7.2}, "HSE06 against r²SCAN": {"on_each_member's_sign": {"agree": 6, "disagree": 0}, "on_each_pair's_order": {"agree": 10, "disagree": 0, "too_close_to_tell": 5}, "mean_difference": -0.00333, "mean_absolute_difference_as_percent_of_the_mean_size": 0.9, "mean_absolute_difference_in_changes_between_members_as_percent_of_their_mean_size": 4.3}, "RPBE against r²SCAN": {"on_each_member's_sign": {"agree": 4, "disagree": 0}, "on_each_pair's_order": {"agree": 3, "disagree": 0, "too_close_to_tell": 3}, "mean_difference": -0.0975, "mean_absolute_difference_as_percent_of_the_mean_size": 9.2, "mean_absolute_difference_in_changes_between_members_as_percent_of_their_mean_size": 20.9}}}, {"quantity": "shift from free BuPO3H2's C bonded to 3 H and C, in eV", "methods_and_checks": ["Plane-wave PAW DFT in VASP 6.6.1, as the difference of total energies with and without a core hole, corrected on a surface for the hole's periodic images. Each functional takes the same structure, which r²SCAN+rVV10 in our DFT code relaxed, mostly from a learned potential's proposal. Each element's binding energies are tied to one measured line, so the functionals' agreement on their size shows little, and it's their changes between members that test them. The runs have a frozen core, and on our test molecules r²SCAN's 2p shifts of Al, Si, P and S were on average 6 to 7% larger than all-electron PySCF's, by up to 0.6 eV, and some metals' were off by as large a share or more. A small shift whose initial- and final-state parts nearly cancel can be off by a larger one. A member with unlike atoms of an element gives the sort that its note names. Unless the quantity names an element, that atom can be of another element from one member to the next, as the one that binds comes first. Outside metals each face has its own zero, its vacuum level, so a change of binding energy between faces includes that of their potentials, and spectra wouldn't show it as it stands. Members can differ in their site and coverage, and their own records have the known errors."], "members": [{"member": "bare Cu(111)", "note": "1s of C in BuPO3H2, bonded to 3 H and C; counted from free BuPO3H2's C bonded to 3 H and C; its sort is unchecked against measurements", "r²SCAN": -1.25, "RPBE": -1.38, "PBEsol": -1.31}, {"member": "bare Ru(0001)", "note": "1s of C in BuPO3H2, bonded to 3 H and C; counted from free BuPO3H2's C bonded to 3 H and C; its sort is unchecked against measurements", "r²SCAN": -1.29, "RPBE": -1.42, "PBEsol": -1.33}, {"member": "Ru(0001), with a quarter layer of O in hcp hollows (2×2)", "note": "1s of C in BuPO3H2, bonded to 3 H and C; counted from free BuPO3H2's C bonded to 3 H and C; its sort is unchecked against measurements", "r²SCAN": -1.27, "RPBE": -1.33, "PBEsol": -1.29}, {"member": "bare Mo(110)", "note": "1s of C in BuPO3H2, bonded to 3 H and C; counted from free BuPO3H2's C bonded to 3 H and C; its sort is unchecked against measurements", "r²SCAN": -1.26, "RPBE": -1.37, "PBEsol": -1.26}, {"member": "hydroxylated α-Al₂O₃(0001), with 15.3 bridging OH per nm²", "note": "1s of C in BuPO3H2 (which has no bond to the surface), bonded to 3 H and C; counted from free BuPO3H2's C bonded to 3 H and C; its sort is unchecked against measurements", "r²SCAN": -0.81, "HSE06": -0.8, "PBEsol": -0.85}, {"member": "hydroxylated monoclinic HfO₂(-111), with 2.3 terminal OH and 2.3 bridging OH per nm²", "note": "1s of C in BuPO3H2, bonded to 3 H and C; counted from free BuPO3H2's C bonded to 3 H and C; its sort is unchecked against measurements", "r²SCAN": -0.93, "HSE06": -0.92, "PBEsol": -1.0}, {"member": "amorphous SiO₂ with 4.1 OH per nm²", "note": "1s of C in BuPO3H2 (which has no bond to the surface), bonded to 3 H and C; counted from free BuPO3H2's C bonded to 3 H and C; its sort is unchecked against measurements", "r²SCAN": -0.85, "HSE06": -0.86, "PBEsol": -0.91}, {"member": "α-cristobalite SiO₂(101) with 4.9 single silanols per nm²", "note": "1s of C in BuPO3H2 (which has no bond to the surface), bonded to 3 H and C; counted from free BuPO3H2's C bonded to 3 H and C; its sort is unchecked against measurements", "r²SCAN": -0.28, "HSE06": -0.27, "PBEsol": -0.31}, {"member": "amorphous SiO₂ with 4.1 Si–CH₃ per nm²", "note": "1s of C in BuPO3H2 (which has no bond to the surface), bonded to 3 H and C; counted from free BuPO3H2's C bonded to 3 H and C; its sort is unchecked against measurements", "r²SCAN": -1.02, "HSE06": -1.02, "PBEsol": -1.08}, {"member": "α-cristobalite SiO₂(101) with 2.4 OSiMe₃ and 2.4 OH per nm²", "note": "1s of C in BuPO3H2 (which has no bond to the surface), bonded to 3 H and C; counted from free BuPO3H2's C bonded to 3 H and C; its sort is unchecked against measurements", "r²SCAN": -0.55, "HSE06": -0.54, "PBEsol": -0.6}], "agreement": {"margin": 0.1, "all methods": {"on_each_member's_sign": {"agree": 10, "disagree": 0}, "on_each_pair's_order": {"agree": 36, "disagree": 0, "too_close_to_tell": 9}}, "PBEsol against r²SCAN": {"on_each_member's_sign": {"agree": 10, "disagree": 0}, "on_each_pair's_order": {"agree": 36, "disagree": 0, "too_close_to_tell": 9}, "mean_difference": -0.043, "mean_absolute_difference_as_percent_of_the_mean_size": 4.5, "mean_absolute_difference_in_changes_between_members_as_percent_of_their_mean_size": 6.4}, "HSE06 against r²SCAN": {"on_each_member's_sign": {"agree": 6, "disagree": 0}, "on_each_pair's_order": {"agree": 12, "disagree": 0, "too_close_to_tell": 3}, "mean_difference": 0.005, "mean_absolute_difference_as_percent_of_the_mean_size": 1.1, "mean_absolute_difference_in_changes_between_members_as_percent_of_their_mean_size": 2.7}, "RPBE against r²SCAN": {"on_each_member's_sign": {"agree": 4, "disagree": 0}, "on_each_pair's_order": {"agree": 0, "disagree": 0, "too_close_to_tell": 6}, "mean_difference": -0.107, "mean_absolute_difference_as_percent_of_the_mean_size": 8.5, "mean_absolute_difference_in_changes_between_members_as_percent_of_their_mean_size": null}}}, {"quantity": "shift from the substrate's own line, of a surface atom that the species has changed, in eV", "methods_and_checks": ["Plane-wave PAW DFT in VASP 6.6.1, as the difference of total energies with and without a core hole, corrected on a surface for the hole's periodic images. Each functional takes the same structure, which r²SCAN+rVV10 in our DFT code relaxed, mostly from a learned potential's proposal. Each element's binding energies are tied to one measured line, so the functionals' agreement on their size shows little, and it's their changes between members that test them. The runs have a frozen core, and on our test molecules r²SCAN's 2p shifts of Al, Si, P and S were on average 6 to 7% larger than all-electron PySCF's, by up to 0.6 eV, and some metals' were off by as large a share or more. A small shift whose initial- and final-state parts nearly cancel can be off by a larger one. A member with unlike atoms of an element gives the sort that its note names. Unless the quantity names an element, that atom can be of another element from one member to the next, as the one that binds comes first. Outside metals each face has its own zero, its vacuum level, so a change of binding energy between faces includes that of their potentials, and spectra wouldn't show it as it stands. Members can differ in their site and coverage, and their own records have the known errors."], "members": [{"member": "bare Cu(111)", "note": "2p3/2 of surface Cu bonded to 9 Cu, and to O of the species; its sort is unchecked against measurements", "r²SCAN": -0.4, "RPBE": -0.41, "PBEsol": -0.4}, {"member": "bare Ru(0001)", "note": "3d5/2 of surface Ru bonded to 9 Ru, and to O of the species; its sort is unchecked against measurements", "r²SCAN": -0.14, "RPBE": -0.14, "PBEsol": -0.11}, {"member": "Ru(0001), with a quarter layer of O in hcp hollows (2×2)", "note": "3d5/2 of surface Ru bonded to 9 Ru, and to O of the species; its sort is unchecked against measurements", "r²SCAN": -0.19, "RPBE": -0.17, "PBEsol": -0.14}, {"member": "bare Mo(110)", "note": "3d5/2 of surface Mo bonded to 10 Mo, and to O of the species; its sort is unchecked against measurements", "r²SCAN": -0.13, "RPBE": -0.14, "PBEsol": -0.12}, {"member": "hydroxylated monoclinic HfO₂(-111), with 2.3 terminal OH and 2.3 bridging OH per nm²", "note": "4f7/2 of surface Hf bonded to 6 O, and to O of the species; its sort is unchecked against measurements", "r²SCAN": 0.12, "HSE06": 0.13, "PBEsol": 0.1}], "agreement": {"margin": 0.1, "all methods": {"on_each_member's_sign": {"agree": 4, "disagree": 0, "too_close_to_tell": 1}, "on_each_pair's_order": {"agree": 7, "disagree": 0, "too_close_to_tell": 3}}, "PBEsol against r²SCAN": {"on_each_member's_sign": {"agree": 4, "disagree": 0, "too_close_to_tell": 1}, "on_each_pair's_order": {"agree": 7, "disagree": 0, "too_close_to_tell": 3}, "mean_difference": 0.014, "mean_absolute_difference_as_percent_of_the_mean_size": 11.2, "mean_absolute_difference_in_changes_between_members_as_percent_of_their_mean_size": 15.5}, "RPBE against r²SCAN": {"on_each_member's_sign": {"agree": 4, "disagree": 0}, "on_each_pair's_order": {"agree": 3, "disagree": 0, "too_close_to_tell": 3}, "mean_difference": 0.0, "mean_absolute_difference_as_percent_of_the_mean_size": 4.7, "mean_absolute_difference_in_changes_between_members_as_percent_of_their_mean_size": 11.6}}}, {"quantity": "P 2p3/2 binding energy from the clean face's vacuum level, in eV", "methods_and_checks": ["Plane-wave PAW DFT in VASP 6.6.1, as the difference of total energies with and without a core hole, corrected on a surface for the hole's periodic images. Each functional takes the same structure, which r²SCAN+rVV10 in our DFT code relaxed, mostly from a learned potential's proposal. Each element's binding energies are tied to one measured line, so the functionals' agreement on their size shows little, and it's their changes between members that test them. The runs have a frozen core, and on our test molecules r²SCAN's 2p shifts of Al, Si, P and S were on average 6 to 7% larger than all-electron PySCF's, by up to 0.6 eV, and some metals' were off by as large a share or more. A small shift whose initial- and final-state parts nearly cancel can be off by a larger one. A member with unlike atoms of an element gives the sort that its note names. Unless the quantity names an element, that atom can be of another element from one member to the next, as the one that binds comes first. Outside metals each face has its own zero, its vacuum level, so a change of binding energy between faces includes that of their potentials, and spectra wouldn't show it as it stands. Members can differ in their site and coverage, and their own records have the known errors."], "members": [{"member": "hydroxylated α-Al₂O₃(0001), with 15.3 bridging OH per nm²", "note": "2p3/2 of P in BuPO3H2 (which has no bond to the surface), bonded to 3 O and C; its sort is unchecked against measurements", "r²SCAN": 137.56, "HSE06": 137.66, "PBEsol": 137.3}, {"member": "hydroxylated monoclinic HfO₂(-111), with 2.3 terminal OH and 2.3 bridging OH per nm²", "note": "2p3/2 of P in BuPO3H2, bonded to 3 O and C; its sort is unchecked against measurements", "r²SCAN": 138.53, "HSE06": 138.65, "PBEsol": 138.24}, {"member": "amorphous SiO₂ with 4.1 OH per nm²", "note": "2p3/2 of P in BuPO3H2 (which has no bond to the surface), bonded to 3 O and C; its sort is unchecked against measurements", "r²SCAN": 139.42, "HSE06": 139.52, "PBEsol": 139.13}, {"member": "α-cristobalite SiO₂(101) with 4.9 single silanols per nm²", "note": "2p3/2 of P in BuPO3H2 (which has no bond to the surface), bonded to 3 O and C; its sort is unchecked against measurements", "r²SCAN": 139.24, "HSE06": 139.35, "PBEsol": 138.96}, {"member": "amorphous SiO₂ with 4.1 Si–CH₃ per nm²", "note": "2p3/2 of P in BuPO3H2 (which has no bond to the surface), bonded to 3 O and C; its sort is unchecked against measurements", "r²SCAN": 137.97, "HSE06": 138.07, "PBEsol": 137.68}, {"member": "α-cristobalite SiO₂(101) with 2.4 OSiMe₃ and 2.4 OH per nm²", "note": "2p3/2 of P in BuPO3H2 (which has no bond to the surface), bonded to 3 O and C; its sort is unchecked against measurements", "r²SCAN": 138.24, "HSE06": 138.34, "PBEsol": 137.95}], "agreement": {"margin": 0.1, "all methods": {"on_each_member's_sign": {"agree": 6, "disagree": 0}, "on_each_pair's_order": {"agree": 15, "disagree": 0}}, "HSE06 against r²SCAN": {"on_each_member's_sign": {"agree": 6, "disagree": 0}, "on_each_pair's_order": {"agree": 15, "disagree": 0}, "mean_difference": 0.105, "mean_absolute_difference_as_percent_of_the_mean_size": 0.1, "mean_absolute_difference_in_changes_between_members_as_percent_of_their_mean_size": 1.0}, "PBEsol against r²SCAN": {"on_each_member's_sign": {"agree": 6, "disagree": 0}, "on_each_pair's_order": {"agree": 15, "disagree": 0}, "mean_difference": -0.283, "mean_absolute_difference_as_percent_of_the_mean_size": 0.2, "mean_absolute_difference_in_changes_between_members_as_percent_of_their_mean_size": 1.3}}}, {"quantity": "O 1s binding energy from the clean face's vacuum level, in eV", "methods_and_checks": ["Plane-wave PAW DFT in VASP 6.6.1, as the difference of total energies with and without a core hole, corrected on a surface for the hole's periodic images. Each functional takes the same structure, which r²SCAN+rVV10 in our DFT code relaxed, mostly from a learned potential's proposal. Each element's binding energies are tied to one measured line, so the functionals' agreement on their size shows little, and it's their changes between members that test them. The runs have a frozen core, and on our test molecules r²SCAN's 2p shifts of Al, Si, P and S were on average 6 to 7% larger than all-electron PySCF's, by up to 0.6 eV, and some metals' were off by as large a share or more. A small shift whose initial- and final-state parts nearly cancel can be off by a larger one. A member with unlike atoms of an element gives the sort that its note names. Unless the quantity names an element, that atom can be of another element from one member to the next, as the one that binds comes first. Outside metals each face has its own zero, its vacuum level, so a change of binding energy between faces includes that of their potentials, and spectra wouldn't show it as it stands. Members can differ in their site and coverage, and their own records have the known errors."], "members": [{"member": "hydroxylated α-Al₂O₃(0001), with 15.3 bridging OH per nm²", "note": "1s of O in BuPO3H2 (which has no bond to the surface), bonded to P; its sort is unchecked against measurements", "r²SCAN": 535.22, "HSE06": 535.17, "PBEsol": 535.3}, {"member": "hydroxylated monoclinic HfO₂(-111), with 2.3 terminal OH and 2.3 bridging OH per nm²", "note": "1s of O in BuPO3H2, bonded to P, and to Hf of the surface; its sort is unchecked against measurements", "r²SCAN": 536.43, "HSE06": 536.41, "PBEsol": 536.46}, {"member": "amorphous SiO₂ with 4.1 OH per nm²", "note": "1s of O in BuPO3H2 (which has no bond to the surface), bonded to H and P; the mean of 1 at 538.83 and 1 at 539.52 in r²SCAN; its sort is unchecked against measurements", "r²SCAN": 539.18, "HSE06": 539.17, "PBEsol": 539.09}, {"member": "α-cristobalite SiO₂(101) with 4.9 single silanols per nm²", "note": "1s of O in BuPO3H2 (which has no bond to the surface), bonded to P; its sort is unchecked against measurements", "r²SCAN": 536.91, "HSE06": 536.88, "PBEsol": 536.97}, {"member": "amorphous SiO₂ with 4.1 Si–CH₃ per nm²", "note": "1s of O in BuPO3H2 (which has no bond to the surface), bonded to P; its sort is unchecked against measurements", "r²SCAN": 535.41, "HSE06": 535.37, "PBEsol": 535.44}, {"member": "α-cristobalite SiO₂(101) with 2.4 OSiMe₃ and 2.4 OH per nm²", "note": "1s of O in BuPO3H2 (which has no bond to the surface), bonded to P; its sort is unchecked against measurements", "r²SCAN": 535.84, "HSE06": 535.79, "PBEsol": 535.88}]}, {"quantity": "C 1s binding energy from the clean face's vacuum level, in eV", "methods_and_checks": ["Plane-wave PAW DFT in VASP 6.6.1, as the difference of total energies with and without a core hole, corrected on a surface for the hole's periodic images. Each functional takes the same structure, which r²SCAN+rVV10 in our DFT code relaxed, mostly from a learned potential's proposal. Each element's binding energies are tied to one measured line, so the functionals' agreement on their size shows little, and it's their changes between members that test them. The runs have a frozen core, and on our test molecules r²SCAN's 2p shifts of Al, Si, P and S were on average 6 to 7% larger than all-electron PySCF's, by up to 0.6 eV, and some metals' were off by as large a share or more. A small shift whose initial- and final-state parts nearly cancel can be off by a larger one. A member with unlike atoms of an element gives the sort that its note names. Unless the quantity names an element, that atom can be of another element from one member to the next, as the one that binds comes first. Outside metals each face has its own zero, its vacuum level, so a change of binding energy between faces includes that of their potentials, and spectra wouldn't show it as it stands. Members can differ in their site and coverage, and their own records have the known errors."], "members": [{"member": "hydroxylated α-Al₂O₃(0001), with 15.3 bridging OH per nm²", "note": "1s of C in BuPO3H2 (which has no bond to the surface), bonded to 2 H, C and P; its sort is unchecked against measurements", "r²SCAN": 289.55, "HSE06": 289.62, "PBEsol": 289.59}, {"member": "hydroxylated monoclinic HfO₂(-111), with 2.3 terminal OH and 2.3 bridging OH per nm²", "note": "1s of C in BuPO3H2, bonded to 2 H, C and P; its sort is unchecked against measurements", "r²SCAN": 290.2, "HSE06": 290.28, "PBEsol": 290.22}, {"member": "amorphous SiO₂ with 4.1 OH per nm²", "note": "1s of C in BuPO3H2 (which has no bond to the surface), bonded to 2 H, C and P; its sort is unchecked against measurements", "r²SCAN": 290.43, "HSE06": 290.49, "PBEsol": 290.45}, {"member": "α-cristobalite SiO₂(101) with 4.9 single silanols per nm²", "note": "1s of C in BuPO3H2 (which has no bond to the surface), bonded to 2 H, C and P; its sort is unchecked against measurements", "r²SCAN": 290.75, "HSE06": 290.82, "PBEsol": 290.78}, {"member": "amorphous SiO₂ with 4.1 Si–CH₃ per nm²", "note": "1s of C in BuPO3H2 (which has no bond to the surface), bonded to 2 H, C and P; its sort is unchecked against measurements", "r²SCAN": 289.77, "HSE06": 289.84, "PBEsol": 289.78}, {"member": "α-cristobalite SiO₂(101) with 2.4 OSiMe₃ and 2.4 OH per nm²", "note": "1s of C in BuPO3H2 (which has no bond to the surface), bonded to 2 H, C and P; its sort is unchecked against measurements", "r²SCAN": 289.96, "HSE06": 290.02, "PBEsol": 289.98}], "agreement": {"margin": 0.1, "all methods": {"on_each_member's_sign": {"agree": 6, "disagree": 0}, "on_each_pair's_order": {"agree": 15, "disagree": 0}}, "HSE06 against r²SCAN": {"on_each_member's_sign": {"agree": 6, "disagree": 0}, "on_each_pair's_order": {"agree": 15, "disagree": 0}, "mean_difference": 0.0683, "mean_absolute_difference_as_percent_of_the_mean_size": 0.0, "mean_absolute_difference_in_changes_between_members_as_percent_of_their_mean_size": 1.6}, "PBEsol against r²SCAN": {"on_each_member's_sign": {"agree": 6, "disagree": 0}, "on_each_pair's_order": {"agree": 15, "disagree": 0}, "mean_difference": 0.0233, "mean_absolute_difference_as_percent_of_the_mean_size": 0.0, "mean_absolute_difference_in_changes_between_members_as_percent_of_their_mean_size": 2.2}}}]}